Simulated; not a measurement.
{"formula": "ZnMnP2O7", "space_group": "P-1", "property": "Bader charges", "method": {"name": "r²SCAN+U (U = 1.7 eV on Mn), with Bader's analysis of the density", "program": "our DFT code", "known_error": "In our tests on over 100 crystals, our DFT code's and VASP's mean charges of an element differed by 0.01 e in the median, and by about 0.3 e at most, in perchlorates, where our DFT code's match a calculation with all the electrons."}, "notes": ["Sites are numbered by element in the order of the structure's list, and are given only where an element's atoms differ by 0.05 e or more.", "A Bader charge is not an oxidation state: in a salt it's usually smaller, and in an alloy it also counts how the atoms share the space.", "Our own script averages the atoms' charges, and gives any maximum of the density on a bond between two like atoms of a non-metal or metalloid to those atoms.", "The remaining notes are on the crystal's structure and ground state.", "In our tests on oxides of divalent Mn or Ni, the gap in r²SCAN with a U was mostly too narrow, by up to 1.8 eV.", "r²SCAN+U can choose the wrong magnetic order, or give one to a crystal that really has none."], "caution": "The crystal's structure or ground state is in some doubt; see the notes after the results.", "structure": {"cell": {"a": 6.242, "b": 6.696, "c": 7.006, "alpha": 77.03, "beta": 63.78, "gamma": 79.82}, "sites": [["Zn", "2i", 0.1932, 0.1684, 0.3812], ["Mn", "2i", 0.3991, 0.3068, 0.7152], ["P", "2i", 0.1424, 0.6323, 0.1952], ["P", "2i", 0.2645, 0.823, 0.7425], ["O", "2i", 0.0897, 0.7547, 0.9886], ["O", "2i", 0.095, 0.931, 0.6392], ["O", "2i", 0.1103, 0.3431, 0.6235], ["O", "2i", 0.2217, 0.4118, 0.1556], ["O", "2i", 0.3176, 0.7469, 0.2109], ["O", "2i", 0.4012, 0.6335, 0.6451], ["O", "2i", 0.4414, 0.9636, 0.7292]], "relaxed_in": "r²SCAN+U (U = 1.7 eV on Mn)", "starting_structure": "a calculated one from the Materials Project"}, "values": {"mean_charges_e": {"Zn": 1.45, "Mn": 1.61, "P": 3.88, "O": -1.55}, "charges_of_unlike_sites_e": {"O1": -1.62, "O2": -1.51, "O3": -1.53, "O4": -1.52, "O5": -1.55, "O6": -1.57, "O7": -1.53}, "mean_basin_volumes_Å3": {"Zn": 10.0, "Mn": 11.2, "P": 2.8, "O": 14.4}}, "ground_state": {"method": "r²SCAN+U", "program": "our DFT code", "energy_above_hull_meV_per_atom": 30, "magnetic_order": "antiferromagnetic"}, "notes_on_the_results": {"notes": ["The remaining notes are on the crystal's structure and ground state.", "The crystal lies 30 meV per atom above another structure of this formula, one from the Materials Project in space group P2_1/c."]}, "run_times": {"this_property": ["Our DFT code, r²SCAN+U single point with Bader charges (44 atoms, 90 k-points, spin-polarised): 1.7 min on 16 vCPUs (AMD EPYC)."]}}